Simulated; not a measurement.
{"formula": "CsRbSbF5", "space_group": "Cmcm", "property": "Mössbauer parameters", "of": {"nucleus": "121Sb"}, "method": {"name": "r²SCAN", "program": "dft", "known_error": "In our tests its isomer shifts missed 16 measured ones by 0.5 mm/s on average, and its quadrupole couplings missed 83 measured ones of various elements, three of them Sb's, by 10% in the median."}, "notes": ["The parameters are for atoms at rest. Velocities are for the γ ray of 37.13 keV. The coupling is eQVzz, for the ground level's tabulated quadrupole moment Q of −543 mb (Stone, IAEA, INDC(NDS)-0833, 2021).", "The isomer shift is against InSb, from the density at the nucleus by a straight line that is fitted to the measured shifts of 16 sites. In our tests that line put InSb itself at +0.47 mm/s, and not at zero. How well it ranks similar crystals hasn't been tested.", "Spin–orbit coupling is left out, which can move the gradients at and beside Sb. In our tests it moved some heavy elements' by next to nothing, and Bi's in Bi₂Se₃ by over half.", "The remaining notes are on the crystal's structure and ground state.", "The gap of a halide in r²SCAN is typically 25 to 35% too narrow, by our tests."], "values": {"sites": {"Sb": {"isomer_shift_mm_per_s": -4.28, "quadrupole_coupling_mm_per_s": 13.8, "Vzz_1e21_V_per_m2": -31.5, "asymmetry": 0.06, "Vzz_axis": "along b (towards a neighbouring F)"}}}, "structure": {"cell": {"a": 6.524, "b": 14.197, "c": 7.033}, "sites": [["Cs", "4c", 0, 0.0561, 0.25], ["Rb", "4c", 0, 0.7421, 0.25], ["Sb", "4c", 0, 0.4031, 0.25], ["F", "4c", 0, 0.2651, 0.25], ["F", "16h", 0.2255, 0.376, 0.0471]], "relaxed_in": "r²SCAN", "starting_structure": "a calculated one, made by putting other elements into a structure from the Materials Project or the Crystallography Open Database and relaxing it with the learned potential PET-OMat"}, "ground_state": {"method": "r²SCAN", "program": "dft", "energy_above_hull_meV_per_atom": 8, "magnetic_order": "none"}, "notes_on_the_results": {"notes": ["By Löwdin's projections, Sb's valence shell holds 1.64 s and 1.63 p electrons, of which the p orbital along the axis of Vzz holds 0.73 electrons, and the two across it 0.45 each on average. These counts move charge from anions to cations, so they compare only between sites with like neighbours, and to about 0.03 electron. In our tests such counts followed large changes of a gradient, but not always those of about 10%. In a few test crystals an s electron was worth about −19 mm/s of shift, and a p electron +1."]}, "run_times": {"this_property": ["r²SCAN single point with electric field gradients (16 atoms, 144 k-points): 18 s on 4 vCPUs (AMD EPYC).", "r²SCAN single point (16 atoms, 144 k-points): 32 s on 4 vCPUs (AMD EPYC).", "Together these used 3.3 vCPU-minutes."]}}